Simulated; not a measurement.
{"formula": "Sr2I3Cl", "space_group": "C2/m", "property": "effective masses", "method": {"name": "r²SCAN+rVV10 without spin–orbit coupling or phonons, as the bare bands' conductivity masses, averaged over each edge's carriers at 300 K", "program": "The DFT code and BoltzTraP2 26.3.1", "known_error": "In our tests against HSE06 with spin–orbit coupling, r²SCAN's mean masses were 8% off for the electrons of 12 semiconductors and 13% off for the holes of nine, which were mostly too light."}, "notes": ["A carrier's mass is the harmonic mean over directions.", "The distance to the next band is the least at one k-point, among the states within 0.1 eV of the edge.", "Spin–orbit coupling on its heavy atoms can change the masses markedly.", "Coordinates of k are in the reciprocal axes of the conventional cell.", "The remaining notes are on the crystal's structure and ground state.", "The gap of a halide in r²SCAN+rVV10 is typically 25 to 35% too narrow, by our tests.", "With spin–orbit coupling a gap in r²SCAN+rVV10 is usually too narrow, so it needn't be nearer the real one than the gap without."], "structure": {"cell": {"a": 18.165, "b": 4.794, "c": 12.17, "beta": 115.81}, "sites": [["Sr", "4i", 0.1072, 0, 0.4308], ["Sr", "4i", 0.3579, 0, 0.1771], ["I", "4i", 0.1556, 0, 0.0149], ["I", "4i", 0.278, 0, 0.3835], ["I", "4i", 0.4467, 0, 0.7714], ["Cl", "4i", 0.0722, 0, 0.6526]], "relaxed_in": "r²SCAN+rVV10", "starting_structure": "a calculated one from the Alexandria database"}, "values": {"electron_mass_mₑ": 1.3, "electron_masses_by_direction_mₑ": {"along b": 0.78, "at 3° from c": 1.2, "at 3° from the normal to the bc plane": 3.2}, "electron_density_of_states_mass_mₑ": 1.3, "effective_density_of_conduction_states_at_300_K_per_cm3": 3.7e+19, "conduction_bottom_at": "zone-boundary point k = (1, 0, 0)", "distance_to_the_next_conduction_band_eV": 0.51, "hole_mass_mₑ": 2.2, "hole_masses_by_direction_mₑ": {"at 6° from the normal to the bc plane": 1.4, "along b": 2.0, "at 6° from c": 10}, "hole_density_of_states_mass_mₑ": 2.5, "effective_density_of_valence_states_at_300_K_per_cm3": 1e+20, "valence_top_at": "Γ", "distance_to_the_next_valence_band_eV": 0.1}, "ground_state": {"method": "r²SCAN+rVV10", "program": "dft", "energy_above_hull_meV_per_atom": 28, "magnetic_order": "none"}, "run_times": {"this_property": ["r²SCAN+rVV10 single point with band energies, 6 runs (12 atoms, 24 k-points): from 6 s (bands at 35 k-points) to 24 s (bands at 320 k-points) on 16 vCPUs (AMD EPYC), summing to 90 s.", "BoltzTraP2, band interpolation and Boltzmann transport (12 atoms, 5 bands, 489 irreducible k-points): 11 s on 4 vCPUs (Intel Xeon).", "Together these used 25 vCPU-minutes."]}}